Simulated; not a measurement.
{"film": "amorphous In–Ga–Zn oxide (In:Ga:Zn = 1:2:1)", "defect": "an oxygen vacancy", "method": "Plane-wave PAW DFT in VASP 6.6.1, with the potentials In_d, Ga_d_GW, Zn, O and H, at 450 eV, in a periodic amorphous cell of about 72 metal atoms, made self-consistent at the one k-point (¼, ¼, ¼). Each run begins with a rough one in PBEsol, which in a charged cell gives a BRMIX warning, as it starts from neutral atoms. Every run is a single point at a structure that r²SCAN relaxed in our DFT code, in a cell that a learned potential had quenched. A defect's structure is a minimum from a search about one site. It needn't be the lowest there, nor its charge the stable one. The cell has one defect for about 100 O, and a uniform background cancels any charge. Its O are matched to the perfect film's by the least movement, which also names any vacant site, and a distance from the defect is from the nearest of that site and its H. The O K edge is the absorption of X-rays by one O's 1s electron, in the dipole approximation, as the mean of three polarisations. The cell is made self-consistent, without spin, with a whole 1s electron or half of one taken from that O and from the cell, in the meta-GGA r²SCAN or LAK. With that density held, the empty levels are found at four special k-points. A line's energy is its level, plus the cost in total energy of the whole hole in the same functional, plus one constant for each method, which puts crystalline ZnO's highest peak at 537.6 eV, the median of seven published spectra, which span 1.1 eV. Lines are Gaussians, 1 eV wide at half height, and there are no vibrations or excitations of a second electron. Everything is for 528 to 548 eV. The edge is where the cross-section first reaches 0.25 Mb, the mean energy is weighted by it, and a peak is a maximum that stands out by 3% of the highest. An initial-state shift is the depth of r²SCAN's 1s level with no hole, less the mean in the perfect cell. For that, the levels of the half of the atoms that lie furthest from the defect are aligned with the perfect cell's. The O is the hydroxyl's, or at a vacancy the one within 4 Å whose level the vacancy changes most, up or down. It's compared with the O at the same site of the perfect film. A film's spectrum would be the mean over all its O. In, Ga and Zn count as bonded to O within 2.65, 2.35 and 2.5 Å, and to H within 2.45, 2.2 and 2.25, and H to O within 1.3.", "film's_making": "The film is modelled by 8 cubic, periodic and stoichiometric cells of 171 atoms, with no surface and no hydrogen of their own. A learned potential cooled each from a melt, at 10 K/ps from 1,900 to 700 K, at no pressure. r²SCAN relaxed the cells to zero pressure, though a cube keeps a shear stress of about 1 GPa, and aged them: it put a vacancy (neutral, and +2) or a proton at each O, or a hydride beside each metal atom, relaxed, undid that and relaxed again, and kept any form that was over 0.04 eV lower with no O–O or metal–metal bond. A wider search can still find lower ones. A sputtered or ALD film isn't made so, and its structure may differ.", "known_errors": "At three sites in r²SCAN with a whole hole, a 3×3×3 mesh in place of the four k-points changed the cross-section by 1% on average, and moved the edge and peaks by at most 0.1 eV, though a faint peak can come or go. No larger cell was tried, and no second code has repeated a spectrum.", "lab_check": "Six measured peaks of crystalline β-Ga₂O₃, In₂O₃ and Mg(OH)₂ were compared with our nearest ones. On the scale that we had fixed beforehand, from the highest peaks of ZnO and MgO, r²SCAN's with a whole hole were 1.0 eV off on average, or 30% of the peaks' spacing, which misses our bar of 15%. That matched different peaks of MgO, so after seeing the spectra we set the scale here on ZnO alone. On it the miss is 0.5 eV (15%) with a whole hole in either functional, which is no fresh test. Half a hole does as well on the oxides, but gives no separate first peak in the hydroxide. The heights weren't checked, and we found no measured spectrum of a film like these or of a defect.", "series": "O K edges: oxygen vacancies in amorphous In–Ga–Zn oxide (In:Ga:Zn = 1:2:1)", "cell": {"name": "cell 8, site 164", "atoms_with_no_defect": "In18 Ga36 Zn18 O99", "side_Å": 12.93, "film's_density_g/cm³": 5.66}, "charge": "0", "metals_about_the_vacant_site_in_the_perfect_film": "Ga2Zn2", "atoms_within_4_Å_of_the_defect_or_described_below,_by_their_numbers_in_this_cell,_xyz_in_Å": "the vacant site: 0.00 0.00 0.00; Ga 19: -1.28 0.07 0.11; Zn 59: 0.59 -1.13 1.28; O 164: -1.04 -1.33 -1.08; Zn 64: 0.36 1.65 1.11; Ga 50: 0.25 -0.72 -2.26; O 169: -2.02 1.44 -0.93; O 121: 1.57 0.60 -2.27; O 159: -2.47 -0.04 1.55; O 167: 2.09 2.09 0.29; Ga 31: 2.87 0.98 -0.96; O 157: 1.97 -0.44 2.46; O 138: 0.91 -3.02 0.85; O 163: 3.28 -0.64 -0.24; O 129: 0.01 1.43 3.15; O 107: -1.16 2.99 1.44; Zn 54: -1.41 0.01 3.23; O 72: 1.14 -2.30 -2.52; O 98: -0.82 0.21 -3.53; O 100: -0.25 -1.64 3.28; Ga 24: -1.90 1.67 -2.76; Zn 67: -3.04 2.36 0.51; Zn 70: 1.27 -3.63 -1.08", "about_this_form": ["The film doesn't go back once this defect is undone, so its changes include a lasting rearrangement."], "O": "atom 72", "is": "the most changed O within 4 Å", "neighbours_(and_how_many_O_each_metal_has)": "Ga at 1.83 Å (4 O), Zn at 1.97 Å (5 O), In at 2.05 Å (5 O)", "from_the_defect_Å": 3.6, "in_the_perfect_film": "Ga at 1.85 Å (5 O), Zn at 1.93 Å (5 O), In at 2.06 Å (6 O)", "moved_from_there_Å": 0.24, "initial-state_shift_in_r²SCAN_eV": 0.21, "of_which_the_change_from_the_perfect_film_eV": 0.23, "absorption_in_the_perfect_film": {"cross-section_in_Mb_at_every_0.5_eV_from_528_eV": {"r²SCAN, whole hole": "0.00 0.00 0.00 0.00 0.00 0.00 0.01 0.06 0.16 0.34 0.58 0.84 1.04 1.06 1.01 0.99 0.92 0.88 0.87 0.77 0.70 0.66 0.60 0.52 0.46 0.44 0.42 0.39 0.35 0.34 0.33 0.31 0.32 0.37 0.38 0.39 0.39 0.36 0.34 0.34 0.31", "r²SCAN, half a hole": "0.00 0.00 0.00 0.00 0.00 0.01 0.04 0.10 0.18 0.30 0.48 0.72 0.91 0.97 0.97 1.03 1.08 1.12 1.04 0.95 0.97 0.92 0.82 0.70 0.63 0.59 0.54 0.50 0.45 0.43 0.40 0.39 0.42 0.42 0.43 0.45 0.43 0.42 0.40 0.35 0.32", "LAK, whole hole": "0.00 0.00 0.00 0.00 0.00 0.00 0.02 0.06 0.17 0.34 0.58 0.84 1.05 1.08 1.02 0.96 0.88 0.84 0.84 0.74 0.68 0.64 0.57 0.50 0.44 0.42 0.41 0.37 0.33 0.32 0.32 0.31 0.32 0.36 0.37 0.38 0.39 0.35 0.33 0.32 0.30"}, "peaks_in_eV_(and_Mb)": {"r²SCAN, whole hole": "534.3 (1.07), 545.8 (0.40)", "r²SCAN, half a hole": "536.5 (1.12), 545.4 (0.45)", "LAK, whole hole": "534.3 (1.09), 545.8 (0.39)"}, "edge_eV": {"r²SCAN, whole hole": 532.27, "r²SCAN, half a hole": 532.31, "LAK, whole hole": 532.26}, "mean_energy_eV": {"r²SCAN, whole hole": 538.49, "r²SCAN, half a hole": 538.78, "LAK, whole hole": 538.45}}, "absorption_with_the_defect": {"cross-section_in_Mb_at_every_0.5_eV_from_528_eV": {"r²SCAN, whole hole": "0.00 0.00 0.00 0.00 0.00 0.00 0.02 0.08 0.19 0.35 0.67 1.04 1.04 0.96 0.91 0.88 0.89 0.93 0.94 0.85 0.67 0.54 0.47 0.46 0.49 0.49 0.43 0.37 0.35 0.35 0.35 0.36 0.36 0.36 0.35 0.36 0.38 0.37 0.35 0.35 0.33", "r²SCAN, half a hole": "0.00 0.00 0.00 0.00 0.00 0.01 0.03 0.09 0.19 0.34 0.65 0.89 0.93 0.91 0.85 0.90 1.07 1.25 1.25 1.06 0.89 0.73 0.64 0.63 0.65 0.61 0.53 0.48 0.45 0.43 0.44 0.44 0.42 0.41 0.42 0.43 0.43 0.41 0.40 0.37 0.35", "LAK, whole hole": "0.00 0.00 0.00 0.00 0.00 0.00 0.02 0.09 0.19 0.34 0.67 1.05 1.05 0.98 0.92 0.84 0.86 0.89 0.89 0.81 0.65 0.53 0.46 0.44 0.47 0.48 0.42 0.35 0.33 0.33 0.33 0.35 0.35 0.35 0.34 0.35 0.37 0.37 0.35 0.34 0.33"}, "peaks_in_eV_(and_Mb)": {"r²SCAN, whole hole": "533.7 (1.09), 536.8 (0.95), 540.2 (0.50), 546.2 (0.38)", "r²SCAN, half a hole": "534.0 (0.93), 536.7 (1.29)", "LAK, whole hole": "533.7 (1.09), 536.7 (0.90), 540.3 (0.48), 546.2 (0.38)"}, "edge_eV": {"r²SCAN, whole hole": 532.21, "r²SCAN, half a hole": 532.24, "LAK, whole hole": 532.23}, "mean_energy_eV": {"r²SCAN, whole hole": 538.45, "r²SCAN, half a hole": 538.73, "LAK, whole hole": 538.41}}, "change_from_the_perfect_film_eV": {"edge": {"r²SCAN, whole hole": -0.06, "r²SCAN, half a hole": -0.07, "LAK, whole hole": -0.03}, "mean energy": {"r²SCAN, whole hole": -0.04, "r²SCAN, half a hole": -0.06, "LAK, whole hole": -0.03}}, "run_times": ["r²SCAN ground state, with core levels and field gradients, in VASP, 2 runs (170 to 171 atoms): 542 to 720 s each on 16 vCPUs (Intel Xeon).", "r²SCAN single point with a core hole, and its absorption at that density, in VASP, 2 runs (170 to 171 atoms): 2,421 to 2,809 s each on 16 vCPUs (AMD EPYC, Intel Xeon).", "r²SCAN single point with half a core hole, and its absorption at that density, in VASP, 2 runs (170 to 171 atoms): 2,231 to 2,736 s each on 16 vCPUs (AMD EPYC).", "LAK single point with a core hole, and its absorption at that density, in VASP, 2 runs (170 to 171 atoms): 2,506 to 2,662 s each on 16 vCPUs (AMD EPYC).", "LAK ground state, with core levels and field gradients, in VASP, 2 runs (170 to 171 atoms): 942 to 1,035 s each on 16 vCPUs (AMD EPYC)."]}